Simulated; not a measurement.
{"formula": "Sc6S5", "space_group": "C2/m", "property": "phonon-limited electrical resistivity", "method": {"name": "Harmonic phonons and their coupling to the electrons by linear response in r²SCAN, without spin–orbit coupling, and then the Boltzmann equation, whose result our own script scales to the converged plasma energy", "program": "dft", "known_error": "In our tests it gave 0.35 to 1.6 times the measured resistivities of 37 compounds, and typically 0.85 times."}, "notes": ["The mesh of phonons stands for a supercell 13 Å wide. The electrons' smearing of 0.4 eV, with which the phonons were calculated, can hide a weak charge-density wave. For the sums over the Fermi surface, the phonons and their coupling were interpolated onto a much denser mesh.", "The resistivity that is given without an axis is the inverse of the conductivity's mean over directions, the mean free path is a mean too, and the plasma energy a root mean square.", "The wire is a square one along the best of three directions at right angles, whose walls scatter every electron diffusely. Wires in other directions may differ: in our two tests on cubic metals, they gave up to 7% more in NiAl, and about twice as much in ReO₃.", "In our tests on 20 superconductors, λ in r²SCAN was typically 1.5 times the value inferred from experiment."], "structure": {"cell": {"a": 6.312, "b": 10.92, "c": 6.319, "beta": 109.5}, "sites": [["Sc", "4i", 0.2441, 0, 0.7555], ["Sc", "8j", 0.2467, 0.1697, 0.2488], ["S", "2a", 0, 0, 0], ["S", "4g", 0, 0.3334, 0], ["S", "4h", 0, 0.1663, 0.5]], "relaxed_in": "r²SCAN", "starting_structure": "a calculated one from the Alexandria database"}, "values": {"resistivity_300K_microohm_cm": 64, "principal_resistivity_300K_microohm_cm": [62, 64, 66], "directions_of_principal_resistivity": ["at 51° to a", "at 31° to c", "along b"], "resistivity_rise_300K_percent_per_K": 0.38, "resistivity_77K_microohm_cm": 7.6, "resistivity_of_8nm_wire_along_best_of_three_axes_300K_microohm_cm": 94, "current_weighted_mean_free_path_300K_nm": 5.0, "drude_lifetime_300K_fs": 13, "electronic_thermal_conductivity_by_wiedemann_franz_300K_W_per_m_K": 11, "plasma_energy_eV": 2.4, "principal_plasma_energy_eV": [2.4, 2.4, 2.5], "directions_of_principal_plasma_energy": ["along b", "at 26° to a", "at 46° to c"], "root_mean_square_fermi_speed_1e6_m_per_s": 0.3, "states_of_both_spins_at_fermi_level_per_eV_per_atom": 0.47, "electron_phonon_coupling_lambda": 0.36, "transport_electron_phonon_coupling": 0.37, "phonon_energy_below_which_half_of_the_transport_coupling_lies_meV": 21, "phonon_energy_below_which_half_of_the_resistivity_at_77K_lies_meV": 19}, "ground_state": {"method": "r²SCAN", "program": "dft", "energy_above_hull_meV_per_atom": 4, "magnetic_order": "none"}, "notes_on_the_results": {"notes": ["In μΩ cm, the resistivity is 1207 times the transport coupling, λ_tr, over the square of the plasma energy in eV, times 0.92 for how fully 300 K excites the phonons, and times 0.91 for the rest: the current favours the states that scatter least, and the bands change within kT of the Fermi level. The rise with temperature and the value at 77 K are by Ziman's formula, which at 77 K lay 10 to 80% above the full Boltzmann equation in our tests.", "The mean free path isn't scaled to the converged plasma energy, and its convergence with the mesh for the Fermi surface wasn't checked. With an eighth of the points on the mesh for the Fermi surface, the resistivity comes out within 1%, and the wire's differs by under 1%. The density of states on the mesh for the Fermi surface is 4% above the converged one, so λ is probably about as much too high. The figure that is given for the states at the Fermi level is the converged one, and not the mesh's. The phonons' own mesh wasn't refined. At q = (0, 0, 0.5), q = (0, 1, 0.5) and q = (0.5, 0.5, 0) in the reciprocal axes of the cell that is given, where a distortion would double the primitive cell, the phonons are merely interpolated, so an instability there could be missed."]}, "run_times": {"this_property": ["r²SCAN single point, 2 runs (11 atoms): 15 s (60 k-points) and 18 s (8×8×8 k-mesh) on 4 vCPUs.", "r²SCAN relaxation (11 atoms, 192 k-points, 2 steps): 11 s on 4 vCPUs (Intel Xeon 6975P-C).", "r²SCAN DFPT electron–phonon coupling with its ground state, Boltzmann resistivity and Eliashberg equations (11 atoms, 216 k-points, 8-point q-mesh, 4,096-point fine k- and q-mesh): 69 min on 60 vCPUs (Intel Xeon).", "Together these used 69 vCPU-hours."]}}